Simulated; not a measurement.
{"material": "amorphous Ga₀.₇Zr₀.₃O₁.₆₅ on GaN", "family": "amorphous insulators on GaN and silicon carbide", "design": {"channel": "GaN", "host": "Ga", "guest": "Zr", "share": 0.3, "nitrogen": 0}, "what": "one periodic stack of amorphous Ga₀.₇Zr₀.₃O₁.₆₅ and GaN(0001), with two interfaces", "formula": "Ga152Zr14H18N120O85", "method": "Quenched from the melt with the learned potential PET-MAD, and partly relaxed in r²SCAN with the channel's inner planes held. The barriers use this stack's line-up, HSE06 edges for the channel, and dielectric-dependent PBE0 edges for the vibrating glass. The channel is two mirrored halves, whose backs are capped with hydrogen and face each other across a gap.", "check_against_measurements": {"summary": "Barriers for holes were compared with 18 photoemission values from three groups, mostly of simple oxides on GaN. A change of insulator within one group's values was 0.63 eV off, against 1.03 eV for predicting no change, but among the metal oxides alone it was hardly better than predicting no change. Barriers for electrons failed the same check (1.6 eV off, no better than no change), and oxynitrides, the interface's own dipole and the other properties are unchecked.", "properties": {"barrier for holes": {"bar": "missed, with an error in a change of 0.63 eV, where 0.5 was allowed and predicting no change gives 1.03", "least_change_taken_as_resolved": "0.65 eV"}}, "failed": {"barrier for electrons": "an error in a change of 1.63 eV, against a bar of 0.50 and 1.60 for predicting no change"}}, "known_limit": "Against 12 measured cases on GaN and SiC, ten of this method's conduction edges were within about 0.8 eV, as often high as low. MgO's was about 3 eV too low, and that of an oxide of Al and Ti 1.5 eV too high. So a change in the barrier for electrons between insulators was no better than predicting none.", "caveats": ["By our own rule, a cell is partly crystallised if its cations' strongest Bragg peak is over half a perfect crystal's. Glassy ones have 0.15 to 0.4 of it, and some lie between.", "The hybrid's gaps of these glasses can miss those of real films by about 2 eV either way. Silica's is 9.9 eV against a measured 8.9 (Afanas'ev and Stesmans, 2000), and MgO's barriers on GaN are 2.3 eV for holes and 0.1 for electrons, against a measured 1.2 and 2.8 (Supardan and colleagues, 2019)."], "against_photoemission": "This very pair wasn't compared. In the check's Ga₂O₃ on GaN, the insulator's conduction edge over the channel's valence edge is 0.38 eV below one group's measured value, and the barrier for holes is within 0.1 eV of one group's measured value. This design may miss by another amount.", "quench_ps": 13.8, "partly_crystallised": false, "strongest_bragg_peak_of_the_cations": 0.287, "barriers_ev": {"electrons": 0.901, "holes": 1.245}, "r2scan_gap_at_one_k_point_ev": 2.422, "largest_force_left_ev_angstrom": 0.125, "structure_from_learned_potential": {"lattice_angstrom": [[9.567, 5.524, 0.0], [-9.567, 5.524, 0.0], [0.0, 0.0, 46.825]], "sites_fractional": [["Ga", 0.9897, 0.4999, 0.5987], ["Ga", 0.1606, 0.8329, 0.5976], ["Ga", 0.9962, 0.0015, 0.5993], ["Ga", 0.1659, 0.3383, 0.6008], ["Ga", 0.3296, 0.6684, 0.6012], ["Ga", 0.3302, 0.1653, 0.5999], ["Ga", 0.498, 0.5036, 0.5992], ["Ga", 0.6617, 0.8355, 0.5979], ["Ga", 0.4972, 0.0001, 0.5985], ["Ga", 0.6599, 0.3297, 0.5999], ["Ga", 0.8289, 0.6677, 0.5971], ["Ga", 0.8314, 0.1686, 0.5981], ["N", 0.1622, 0.665, 0.5863], ["N", 0.33, 0.9985, 0.585], ["N", 0.1647, 0.1704, 0.5868], ["N", 0.3285, 0.5028, 0.5861], ["N", 0.4933, 0.8312, 0.5855], ["N", 0.4953, 0.3333, 0.5862], ["N", 0.6638, 0.6704, 0.5847], ["N", 0.8314, 0.002, 0.5849], ["N", 0.6641, 0.1662, 0.5848], ["N", 0.8227, 0.4979, 0.5844], ["N", 0.9968, 0.8363, 0.5845], ["N", 0.9989, 0.3361, 0.5862], ["Ga", 0.1667, 0.6663, 0.5441], ["Ga", 0.3331, 0.0001, 0.5437], ["Ga", 0.1668, 0.1675, 0.5445], ["Ga", 0.3324, 0.5005, 0.5443], ["Ga", 0.4987, 0.8326, 0.5438], ["Ga", 0.4996, 0.3333, 0.5443], ["Ga", 0.6661, 0.667, 0.5434], ["Ga", 0.8334, 0.0003, 0.5436], ["Ga", 0.6665, 0.1668, 0.5436], ["Ga", 0.8314, 0.4992, 0.5433], ["Ga", 0.9998, 0.8341, 0.5433], ["Ga", 0.0005, 0.3338, 0.5441], ["N", 0.0, 0.5, 0.5301], ["N", 0.1667, 0.8333, 0.5301], ["N", 0.0, 0.0, 0.5301], ["N", 0.1667, 0.3333, 0.5301], ["N", 0.3333, 0.6667, 0.5301], ["N", 0.3333, 0.1667, 0.5301], ["N", 0.5, 0.5, 0.5301], ["N", 0.6667, 0.8333, 0.5301], ["N", 0.5, 0.0, 0.5301], ["N", 0.6667, 0.3333, 0.5301], ["N", 0.8333, 0.6667, 0.5301], ["N", 0.8333, 0.1667, 0.5301], ["Ga", 0.0, 0.5, 0.4883], ["Ga", 0.1667, 0.8333, 0.4883], ["Ga", 0.0, 0.0, 0.4883], ["Ga", 0.1667, 0.3333, 0.4883], ["Ga", 0.3333, 0.6667, 0.4883], ["Ga", 0.3333, 0.1667, 0.4883], ["Ga", 0.5, 0.5, 0.4883], ["Ga", 0.6667, 0.8333, 0.4883], ["Ga", 0.5, 0.0, 0.4883], ["Ga", 0.6667, 0.3333, 0.4883], ["Ga", 0.8333, 0.6667, 0.4883], ["Ga", 0.8333, 0.1667, 0.4883], ["N", 0.1667, 0.6667, 0.4746], ["N", 0.3333, 1.0, 0.4746], ["N", 0.1667, 0.1667, 0.4746], ["N", 0.3333, 0.5, 0.4746], ["N", 0.5, 0.8333, 0.4746], ["N", 0.5, 0.3333, 0.4746], ["N", 0.6667, 0.6667, 0.4746], ["N", 0.8333, 1.0, 0.4746], ["N", 0.6667, 0.1667, 0.4746], ["N", 0.8333, 0.5, 0.4746], ["N", 0.0, 0.8333, 0.4746], ["N", 1.0, 0.3333, 0.4746], ["Ga", 0.1667, 0.6667, 0.4328], ["Ga", 0.3333, 1.0, 0.4328], ["Ga", 0.1667, 0.1667, 0.4328], ["Ga", 0.3333, 0.5, 0.4328], ["Ga", 0.5, 0.8333, 0.4328], ["Ga", 0.5, 0.3333, 0.4328], ["Ga", 0.6667, 0.6667, 0.4328], ["Ga", 0.8333, 1.0, 0.4328], ["Ga", 0.6667, 0.1667, 0.4328], ["Ga", 0.8333, 0.5, 0.4328], ["Ga", 0.0, 0.8333, 0.4328], ["Ga", 1.0, 0.3333, 0.4328], ["N", 0.0, 0.5, 0.4191], ["N", 0.1667, 0.8333, 0.4191], ["N", 0.0, 0.0, 0.4191], ["N", 0.1667, 0.3333, 0.4191], ["N", 0.3333, 0.6667, 0.4191], ["N", 0.3333, 0.1667, 0.4191], ["N", 0.5, 0.5, 0.4191], ["N", 0.6667, 0.8333, 0.4191], ["N", 0.5, 0.0, 0.4191], ["N", 0.6667, 0.3333, 0.4191], ["N", 0.8333, 0.6667, 0.4191], ["N", 0.8333, 0.1667, 0.4191], ["Ga", 0.0, 0.5, 0.3773], ["Ga", 0.1667, 0.8333, 0.3773], ["Ga", 0.0, 0.0, 0.3773], ["Ga", 0.1667, 0.3333, 0.3773], ["Ga", 0.3333, 0.6667, 0.3773], ["Ga", 0.3333, 0.1667, 0.3773], ["Ga", 0.5, 0.5, 0.3773], ["Ga", 0.6667, 0.8333, 0.3773], ["Ga", 0.5, 0.0, 0.3773], ["Ga", 0.6667, 0.3333, 0.3773], ["Ga", 0.8333, 0.6667, 0.3773], ["Ga", 0.8333, 0.1667, 0.3773], ["N", 0.1667, 0.6667, 0.3637], ["N", 0.3333, 1.0, 0.3637], ["N", 0.1667, 0.1667, 0.3637], ["N", 0.3333, 0.5, 0.3637], ["N", 0.5, 0.8333, 0.3637], ["N", 0.5, 0.3333, 0.3637], ["N", 0.6667, 0.6667, 0.3637], ["N", 0.8333, 1.0, 0.3637], ["N", 0.6667, 0.1667, 0.3637], ["N", 0.8333, 0.5, 0.3637], ["N", 0.0, 0.8333, 0.3637], ["N", 1.0, 0.3333, 0.3637], ["H", 0.3333, 1.0, 0.3419], ["H", 0.1667, 0.1667, 0.3419], ["H", 0.3333, 0.5, 0.3419], ["H", 0.5, 0.8333, 0.3419], ["H", 0.6667, 0.6667, 0.3419], ["H", 0.6667, 0.1667, 0.3419], ["H", 0.8333, 0.5, 0.3419], ["H", 0.0, 0.8333, 0.3419], ["H", 1.0, 0.3333, 0.3419], ["Ga", 0.9991, 0.4927, 0.0017], ["Ga", 0.1745, 0.8313, 0.0013], ["Ga", 0.0096, 0.9973, 0.9979], ["Ga", 0.1642, 0.3218, 0.9963], ["Ga", 0.3395, 0.6625, 0.0001], ["Ga", 0.3413, 0.1695, 0.0027], ["Ga", 0.504, 0.4986, 0.9986], ["Ga", 0.6749, 0.8312, 0.9997], ["Ga", 0.501, 0.9986, 0.0003], ["Ga", 0.6686, 0.3345, 0.9997], ["Ga", 0.8363, 0.6671, 0.0008], ["Ga", 0.8332, 0.1645, 0.9993], ["N", 0.1698, 0.6604, 0.014], ["N", 0.3361, 0.9988, 0.0147], ["N", 0.1697, 0.1631, 0.0135], ["N", 0.3315, 0.4903, 0.0118], ["N", 0.5077, 0.8342, 0.0134], ["N", 0.5067, 0.3364, 0.0148], ["N", 0.6698, 0.6657, 0.0141], ["N", 0.8426, 0.0017, 0.0125], ["N", 0.6678, 0.1666, 0.0133], ["N", 0.834, 0.4991, 0.0141], ["N", 0.0058, 0.8314, 0.0137], ["N", 0.0023, 0.3271, 0.0129], ["Ga", 0.1672, 0.6657, 0.0555], ["Ga", 0.3337, 0.9998, 0.056], ["Ga", 0.1663, 0.1663, 0.055], ["Ga", 0.3326, 0.4975, 0.0543], ["Ga", 0.5015, 0.8337, 0.0551], ["Ga", 0.5017, 0.3347, 0.0558], ["Ga", 0.6667, 0.6665, 0.0554], ["Ga", 0.8351, 0.0005, 0.0546], ["Ga", 0.6669, 0.167, 0.0551], ["Ga", 0.8328, 0.4998, 0.0556], ["Ga", 0.0008, 0.8337, 0.0553], ["Ga", 0.0009, 0.3319, 0.055], ["N", 0.0, 0.5, 0.0691], ["N", 0.1667, 0.8333, 0.0691], ["N", 0.0, 0.0, 0.0691], ["N", 0.1667, 0.3333, 0.0691], ["N", 0.3333, 0.6667, 0.0691], ["N", 0.3333, 0.1667, 0.0691], ["N", 0.5, 0.5, 0.0691], ["N", 0.6667, 0.8333, 0.0691], ["N", 0.5, 0.0, 0.0691], ["N", 0.6667, 0.3333, 0.0691], ["N", 0.8333, 0.6667, 0.0691], ["N", 0.8333, 0.1667, 0.0691], ["Ga", 0.0, 0.5, 0.1109], ["Ga", 0.1667, 0.8333, 0.1109], ["Ga", 0.0, 0.0, 0.1109], ["Ga", 0.1667, 0.3333, 0.1109], ["Ga", 0.3333, 0.6667, 0.1109], ["Ga", 0.3333, 0.1667, 0.1109], ["Ga", 0.5, 0.5, 0.1109], ["Ga", 0.6667, 0.8333, 0.1109], ["Ga", 0.5, 0.0, 0.1109], ["Ga", 0.6667, 0.3333, 0.1109], ["Ga", 0.8333, 0.6667, 0.1109], ["Ga", 0.8333, 0.1667, 0.1109], ["N", 0.1667, 0.6667, 0.1246], ["N", 0.3333, 1.0, 0.1246], ["N", 0.1667, 0.1667, 0.1246], ["N", 0.3333, 0.5, 0.1246], ["N", 0.5, 0.8333, 0.1246], ["N", 0.5, 0.3333, 0.1246], ["N", 0.6667, 0.6667, 0.1246], ["N", 0.8333, 1.0, 0.1246], ["N", 0.6667, 0.1667, 0.1246], ["N", 0.8333, 0.5, 0.1246], ["N", 0.0, 0.8333, 0.1246], ["N", 1.0, 0.3333, 0.1246], ["Ga", 0.1667, 0.6667, 0.1664], ["Ga", 0.3333, 1.0, 0.1664], ["Ga", 0.1667, 0.1667, 0.1664], ["Ga", 0.3333, 0.5, 0.1664], ["Ga", 0.5, 0.8333, 0.1664], ["Ga", 0.5, 0.3333, 0.1664], ["Ga", 0.6667, 0.6667, 0.1664], ["Ga", 0.8333, 1.0, 0.1664], ["Ga", 0.6667, 0.1667, 0.1664], ["Ga", 0.8333, 0.5, 0.1664], ["Ga", 0.0, 0.8333, 0.1664], ["Ga", 1.0, 0.3333, 0.1664], ["N", 0.0, 0.5, 0.1801], ["N", 0.1667, 0.8333, 0.1801], ["N", 0.0, 0.0, 0.1801], ["N", 0.1667, 0.3333, 0.1801], ["N", 0.3333, 0.6667, 0.1801], ["N", 0.3333, 0.1667, 0.1801], ["N", 0.5, 0.5, 0.1801], ["N", 0.6667, 0.8333, 0.1801], ["N", 0.5, 0.0, 0.1801], ["N", 0.6667, 0.3333, 0.1801], ["N", 0.8333, 0.6667, 0.1801], ["N", 0.8333, 0.1667, 0.1801], ["Ga", 0.0, 0.5, 0.2219], ["Ga", 0.1667, 0.8333, 0.2219], ["Ga", 0.0, 0.0, 0.2219], ["Ga", 0.1667, 0.3333, 0.2219], ["Ga", 0.3333, 0.6667, 0.2219], ["Ga", 0.3333, 0.1667, 0.2219], ["Ga", 0.5, 0.5, 0.2219], ["Ga", 0.6667, 0.8333, 0.2219], ["Ga", 0.5, 0.0, 0.2219], ["Ga", 0.6667, 0.3333, 0.2219], ["Ga", 0.8333, 0.6667, 0.2219], ["Ga", 0.8333, 0.1667, 0.2219], ["N", 0.1667, 0.6667, 0.2355], ["N", 0.3333, 1.0, 0.2355], ["N", 0.1667, 0.1667, 0.2355], ["N", 0.3333, 0.5, 0.2355], ["N", 0.5, 0.8333, 0.2355], ["N", 0.5, 0.3333, 0.2355], ["N", 0.6667, 0.6667, 0.2355], ["N", 0.8333, 1.0, 0.2355], ["N", 0.6667, 0.1667, 0.2355], ["N", 0.8333, 0.5, 0.2355], ["N", 0.0, 0.8333, 0.2355], ["N", 1.0, 0.3333, 0.2355], ["H", 0.3333, 1.0, 0.2573], ["H", 0.1667, 0.1667, 0.2573], ["H", 0.3333, 0.5, 0.2573], ["H", 0.5, 0.8333, 0.2573], ["H", 0.6667, 0.6667, 0.2573], ["H", 0.6667, 0.1667, 0.2573], ["H", 0.8333, 0.5, 0.2573], ["H", 0.0, 0.8333, 0.2573], ["H", 1.0, 0.3333, 0.2573], ["O", 0.5144, 0.2441, 0.7977], ["Ga", 0.2605, 0.782, 0.6624], ["Ga", 0.7713, 0.9805, 0.7226], ["O", 0.325, 0.6699, 0.643], ["Ga", 0.9576, 0.6503, 0.6589], ["Ga", 0.7193, 0.9903, 0.9403], ["O", 0.5053, 0.9949, 0.638], ["O", 0.3992, 0.4564, 0.6902], ["O", 0.0775, 0.694, 0.7991], ["Ga", 0.2099, 0.1348, 0.9407], ["Zr", 0.3901, 0.1898, 0.7613], ["O", 0.8064, 0.3999, 0.792], ["O", 0.7268, 0.8512, 0.9613], ["O", 0.0857, 0.2892, 0.7081], ["O", 0.5558, 0.3791, 0.9023], ["O", 0.9345, 0.3429, 0.6819], ["O", 0.6407, 0.2873, 0.6388], ["O", 0.6758, 0.8693, 0.6373], ["O", 0.3768, 0.6833, 0.962], ["Ga", 0.4907, 0.1599, 0.9417], ["Ga", 0.1595, 0.9864, 0.6593], ["O", 0.2585, 0.2027, 0.7325], ["Ga", 0.6533, 0.4235, 0.804], ["Ga", 0.4746, 0.1321, 0.6614], ["O", 0.1938, 0.8061, 0.9622], ["O", 0.6686, 0.6885, 0.6875], ["O", 0.837, 0.1748, 0.6382], ["O", 0.1946, 0.0161, 0.8607], ["Zr", 0.8732, 0.2542, 0.7815], ["O", 0.2862, 0.612, 0.7103], ["Zr", 0.9199, 0.537, 0.8257], ["O", 0.5223, 0.4921, 0.7992], ["O", 0.312, 0.9929, 0.7927], ["O", 0.0443, 0.9774, 0.9582], ["Ga", 0.7063, 0.9834, 0.822], ["O", 0.5402, 0.6782, 0.7595], ["Ga", 0.0718, 0.4942, 0.8931], ["O", 0.0506, 0.7998, 0.9071], ["O", 0.8789, 0.0213, 0.9201], ["O", 0.9603, 0.4719, 0.9629], ["Ga", 0.353, 0.5165, 0.6566], ["O", 0.9948, 0.0024, 0.6393], ["O", 0.0048, 0.4088, 0.8178], ["Zr", 0.4577, 0.6857, 0.7998], ["Ga", 0.8107, 0.3213, 0.937], ["O", 0.1612, 0.1926, 0.9058], ["O", 0.3064, 0.5026, 0.8167], ["Ga", 0.2227, 0.9361, 0.8911], ["O", 0.1677, 0.6341, 0.9199], ["O", 0.4866, 0.2738, 0.6878], ["O", 0.0311, 0.2042, 0.7696], ["O", 0.3091, 0.9562, 0.6782], ["O", 0.779, 0.7082, 0.9088], ["O", 0.1081, 0.9132, 0.7536], ["O", 0.6608, 0.332, 0.9587], ["Zr", 0.0768, 0.4923, 0.7111], ["Ga", 0.1411, 0.4049, 0.8385], ["O", 0.3672, 0.2006, 0.964], ["Ga", 0.6374, 0.5789, 0.7625], ["O", 0.7712, 0.643, 0.7331], ["O", 0.9382, 0.4986, 0.6358], ["O", 0.9862, 0.5595, 0.8676], ["O", 0.3191, 0.6941, 0.7689], ["Ga", 0.598, 0.0789, 0.7222], ["Ga", 0.3536, 0.3563, 0.8155], ["O", 0.8358, 0.6915, 0.6364], ["O", 0.7821, 0.6249, 0.792], ["O", 0.4739, 0.8589, 0.8171], ["Ga", 0.2134, 0.1854, 0.8681], ["Zr", 0.3573, 0.8049, 0.9362], ["O", 0.7038, 0.4296, 0.8425], ["O", 0.4698, 0.093, 0.7417], ["O", 0.562, 0.8963, 0.9189], ["Ga", 0.8032, 0.3566, 0.66], ["O", 0.391, 0.32, 0.8523], ["Ga", 0.3177, 0.2654, 0.6954], ["O", 0.9262, 0.9702, 0.7307], ["Ga", 0.9015, 0.6693, 0.8843], ["Ga", 0.5505, 0.3225, 0.8658], ["O", 0.1736, 0.3579, 0.642], ["Ga", 0.827, 0.7732, 0.8172], ["Zr", 0.6187, 0.4931, 0.7], ["O", 0.5001, 0.534, 0.6367], ["O", 0.0577, 0.6588, 0.7339], ["Zr", 0.9733, 0.7852, 0.7263], ["O", 0.6847, 0.0101, 0.8592], ["O", 0.1517, 0.1313, 0.68], ["O", 0.0997, 0.6419, 0.6799], ["O", 0.8575, 0.6828, 0.9607], ["O", 0.1312, 0.2303, 0.8377], ["O", 0.0284, 0.4354, 0.7548], ["O", 0.9872, 0.8251, 0.6825], ["Ga", 0.0195, 0.2104, 0.9245], ["O", 0.5106, 0.1381, 0.8564], ["O", 0.8491, 0.5088, 0.9166], ["Zr", 0.5625, 0.0245, 0.8858], ["O", 0.8027, 0.1621, 0.9594], ["O", 0.7921, 0.501, 0.6821], ["O", 0.2524, 0.2059, 0.7919], ["O", 0.678, 0.8032, 0.8149], ["O", 0.9523, 0.3246, 0.9129], ["O", 0.6281, 0.1246, 0.6838], ["Zr", 0.0203, 0.6557, 0.942], ["Ga", 0.8744, 0.8551, 0.9372], ["O", 0.8909, 0.7067, 0.8461], ["O", 0.6398, 0.1812, 0.9153], ["Zr", 0.0112, 0.2058, 0.6682], ["O", 0.3235, 0.1285, 0.6383], ["O", 0.5434, 0.5161, 0.9609], ["O", 0.5435, 0.4052, 0.7426], ["O", 0.3182, 0.0693, 0.9196], ["O", 0.9988, 0.9288, 0.8066], ["O", 0.1329, 0.2574, 0.958], ["O", 0.4784, 0.0003, 0.9608], ["O", 0.1354, 0.8152, 0.6373], ["Zr", 0.4822, 0.0553, 0.8155], ["Ga", 0.057, 0.1214, 0.8031], ["O", 0.6675, 0.1074, 0.7986], ["Ga", 0.1238, 0.6204, 0.7676], ["Ga", 0.1242, 0.8805, 0.7911], ["Ga", 0.4268, 0.7157, 0.7347], ["O", 0.8842, 0.1112, 0.8107], ["O", 0.7733, 0.1364, 0.7406], ["Zr", 0.6665, 0.5174, 0.9317], ["Zr", 0.8032, 0.824, 0.6613], ["Ga", 0.075, 0.1598, 0.7355], ["O", 0.8136, 0.0139, 0.6826], ["Ga", 0.6741, 0.026, 0.6557], ["O", 0.3542, 0.878, 0.8912], ["O", 0.1868, 0.4539, 0.8745], ["O", 0.5723, 0.8898, 0.7217]]}, "structure_after_r2scan": {"lattice_angstrom": [[9.567, 5.524, 0.0], [-9.567, 5.524, 0.0], [0.0, 0.0, 46.825]], "sites_fractional": [["Ga", 0.9908, 0.4993, 0.5989], ["Ga", 0.1616, 0.8321, 0.5978], ["Ga", 0.9972, 0.0003, 0.5996], ["Ga", 0.1665, 0.3371, 0.6009], ["Ga", 0.3305, 0.6673, 0.6013], ["Ga", 0.3313, 0.1644, 0.6003], ["Ga", 0.4987, 0.5026, 0.5991], ["Ga", 0.663, 0.8349, 0.5981], ["Ga", 0.4984, 0.9993, 0.5986], ["Ga", 0.6611, 0.3289, 0.6002], ["Ga", 0.8297, 0.6668, 0.5974], ["Ga", 0.8325, 0.1676, 0.5984], ["N", 0.1631, 0.6643, 0.5864], ["N", 0.331, 0.9978, 0.5853], ["N", 0.1656, 0.1694, 0.5869], ["N", 0.3291, 0.502, 0.5861], ["N", 0.4945, 0.8304, 0.5857], ["N", 0.4965, 0.3324, 0.5864], ["N", 0.6649, 0.6697, 0.5849], ["N", 0.8324, 0.0013, 0.5851], ["N", 0.6654, 0.1657, 0.585], ["N", 0.8238, 0.4973, 0.5846], ["N", 0.9978, 0.8353, 0.5847], ["N", 0.9997, 0.3357, 0.5864], ["Ga", 0.1668, 0.6662, 0.5442], ["Ga", 0.3333, 0.0, 0.5438], ["Ga", 0.1668, 0.1674, 0.5446], ["Ga", 0.3324, 0.5004, 0.5443], ["Ga", 0.4988, 0.8326, 0.5439], ["Ga", 0.4998, 0.3332, 0.5444], ["Ga", 0.6664, 0.6671, 0.5436], ["Ga", 0.8336, 0.0003, 0.5437], ["Ga", 0.6666, 0.1668, 0.5437], ["Ga", 0.8314, 0.4992, 0.5435], ["Ga", 0.9998, 0.834, 0.5434], ["Ga", 0.0005, 0.3338, 0.5442], ["N", 0.0, 0.5, 0.5301], ["N", 0.1667, 0.8333, 0.5301], ["N", 0.0, 0.0, 0.5301], ["N", 0.1667, 0.3333, 0.5301], ["N", 0.3333, 0.6667, 0.5301], ["N", 0.3333, 0.1667, 0.5301], ["N", 0.5, 0.5, 0.5301], ["N", 0.6667, 0.8333, 0.5301], ["N", 0.5, 0.0, 0.5301], ["N", 0.6667, 0.3333, 0.5301], ["N", 0.8333, 0.6667, 0.5301], ["N", 0.8333, 0.1667, 0.5301], ["Ga", 0.0, 0.5, 0.4883], ["Ga", 0.1667, 0.8333, 0.4883], ["Ga", 0.0, 0.0, 0.4883], ["Ga", 0.1667, 0.3333, 0.4883], ["Ga", 0.3333, 0.6667, 0.4883], ["Ga", 0.3333, 0.1667, 0.4883], ["Ga", 0.5, 0.5, 0.4883], ["Ga", 0.6667, 0.8333, 0.4883], ["Ga", 0.5, 0.0, 0.4883], ["Ga", 0.6667, 0.3333, 0.4883], ["Ga", 0.8333, 0.6667, 0.4883], ["Ga", 0.8333, 0.1667, 0.4883], ["N", 0.1667, 0.6667, 0.4746], ["N", 0.3333, 1.0, 0.4746], ["N", 0.1667, 0.1667, 0.4746], ["N", 0.3333, 0.5, 0.4746], ["N", 0.5, 0.8333, 0.4746], ["N", 0.5, 0.3333, 0.4746], ["N", 0.6667, 0.6667, 0.4746], ["N", 0.8333, 1.0, 0.4746], ["N", 0.6667, 0.1667, 0.4746], ["N", 0.8333, 0.5, 0.4746], ["N", 0.0, 0.8333, 0.4746], ["N", 1.0, 0.3333, 0.4746], ["Ga", 0.1667, 0.6667, 0.4328], ["Ga", 0.3333, 1.0, 0.4328], ["Ga", 0.1667, 0.1667, 0.4328], ["Ga", 0.3333, 0.5, 0.4328], ["Ga", 0.5, 0.8333, 0.4328], ["Ga", 0.5, 0.3333, 0.4328], ["Ga", 0.6667, 0.6667, 0.4328], ["Ga", 0.8333, 1.0, 0.4328], ["Ga", 0.6667, 0.1667, 0.4328], ["Ga", 0.8333, 0.5, 0.4328], ["Ga", 0.0, 0.8333, 0.4328], ["Ga", 1.0, 0.3333, 0.4328], ["N", 0.0, 0.5, 0.4191], ["N", 0.1667, 0.8333, 0.4191], ["N", 0.0, 0.0, 0.4191], ["N", 0.1667, 0.3333, 0.4191], ["N", 0.3333, 0.6667, 0.4191], ["N", 0.3333, 0.1667, 0.4191], ["N", 0.5, 0.5, 0.4191], ["N", 0.6667, 0.8333, 0.4191], ["N", 0.5, 0.0, 0.4191], ["N", 0.6667, 0.3333, 0.4191], ["N", 0.8333, 0.6667, 0.4191], ["N", 0.8333, 0.1667, 0.4191], ["Ga", 0.0, 0.5, 0.3773], ["Ga", 0.1667, 0.8333, 0.3773], ["Ga", 0.0, 0.0, 0.3773], ["Ga", 0.1667, 0.3333, 0.3773], ["Ga", 0.3333, 0.6667, 0.3773], ["Ga", 0.3333, 0.1667, 0.3773], ["Ga", 0.5, 0.5, 0.3773], ["Ga", 0.6667, 0.8333, 0.3773], ["Ga", 0.5, 0.0, 0.3773], ["Ga", 0.6667, 0.3333, 0.3773], ["Ga", 0.8333, 0.6667, 0.3773], ["Ga", 0.8333, 0.1667, 0.3773], ["N", 0.1667, 0.6667, 0.3637], ["N", 0.3333, 1.0, 0.3637], ["N", 0.1667, 0.1667, 0.3637], ["N", 0.3333, 0.5, 0.3637], ["N", 0.5, 0.8333, 0.3637], ["N", 0.5, 0.3333, 0.3637], ["N", 0.6667, 0.6667, 0.3637], ["N", 0.8333, 1.0, 0.3637], ["N", 0.6667, 0.1667, 0.3637], ["N", 0.8333, 0.5, 0.3637], ["N", 0.0, 0.8333, 0.3637], ["N", 1.0, 0.3333, 0.3637], ["H", 0.3333, 1.0, 0.3419], ["H", 0.1667, 0.1667, 0.3419], ["H", 0.3333, 0.5, 0.3419], ["H", 0.5, 0.8333, 0.3419], ["H", 0.6667, 0.6667, 0.3419], ["H", 0.6667, 0.1667, 0.3419], ["H", 0.8333, 0.5, 0.3419], ["H", 0.0, 0.8333, 0.3419], ["H", 1.0, 0.3333, 0.3419], ["Ga", 0.9984, 0.4955, 0.0015], ["Ga", 0.1736, 0.8337, 0.0014], ["Ga", 0.0085, 0.9991, 0.9981], ["Ga", 0.1633, 0.3238, 0.9966], ["Ga", 0.3387, 0.6649, 0.0001], ["Ga", 0.3403, 0.1715, 0.0027], ["Ga", 0.5031, 0.5007, 0.9989], ["Ga", 0.6739, 0.8335, 0.9999], ["Ga", 0.5004, 0.0013, 0.0003], ["Ga", 0.6681, 0.3368, 0.9998], ["Ga", 0.835, 0.6688, 0.001], ["Ga", 0.833, 0.1671, 0.9996], ["N", 0.1692, 0.6627, 0.0138], ["N", 0.3357, 0.0011, 0.0147], ["N", 0.1689, 0.1649, 0.0135], ["N", 0.3309, 0.4926, 0.0119], ["N", 0.5069, 0.8366, 0.0133], ["N", 0.5062, 0.3382, 0.0148], ["N", 0.669, 0.6679, 0.0142], ["N", 0.8421, 0.0039, 0.0127], ["N", 0.6675, 0.1689, 0.0134], ["N", 0.8335, 0.501, 0.0142], ["N", 0.005, 0.8334, 0.0137], ["N", 0.002, 0.3302, 0.0129], ["Ga", 0.1672, 0.6659, 0.0555], ["Ga", 0.3337, 0.0001, 0.056], ["Ga", 0.1661, 0.1665, 0.0551], ["Ga", 0.3325, 0.4979, 0.0544], ["Ga", 0.5014, 0.8341, 0.0552], ["Ga", 0.5016, 0.3349, 0.0558], ["Ga", 0.6666, 0.6667, 0.0555], ["Ga", 0.8351, 0.0008, 0.0548], ["Ga", 0.6667, 0.1672, 0.0552], ["Ga", 0.8327, 0.5, 0.0556], ["Ga", 0.0006, 0.8339, 0.0554], ["Ga", 0.0009, 0.3325, 0.055], ["N", 0.0, 0.5, 0.0691], ["N", 0.1667, 0.8333, 0.0691], ["N", 0.0, 0.0, 0.0691], ["N", 0.1667, 0.3333, 0.0691], ["N", 0.3333, 0.6667, 0.0691], ["N", 0.3333, 0.1667, 0.0691], ["N", 0.5, 0.5, 0.0691], ["N", 0.6667, 0.8333, 0.0691], ["N", 0.5, 0.0, 0.0691], ["N", 0.6667, 0.3333, 0.0691], ["N", 0.8333, 0.6667, 0.0691], ["N", 0.8333, 0.1667, 0.0691], ["Ga", 0.0, 0.5, 0.1109], ["Ga", 0.1667, 0.8333, 0.1109], ["Ga", 0.0, 0.0, 0.1109], ["Ga", 0.1667, 0.3333, 0.1109], ["Ga", 0.3333, 0.6667, 0.1109], ["Ga", 0.3333, 0.1667, 0.1109], ["Ga", 0.5, 0.5, 0.1109], ["Ga", 0.6667, 0.8333, 0.1109], ["Ga", 0.5, 0.0, 0.1109], ["Ga", 0.6667, 0.3333, 0.1109], ["Ga", 0.8333, 0.6667, 0.1109], ["Ga", 0.8333, 0.1667, 0.1109], ["N", 0.1667, 0.6667, 0.1246], ["N", 0.3333, 1.0, 0.1246], ["N", 0.1667, 0.1667, 0.1246], ["N", 0.3333, 0.5, 0.1246], ["N", 0.5, 0.8333, 0.1246], ["N", 0.5, 0.3333, 0.1246], ["N", 0.6667, 0.6667, 0.1246], ["N", 0.8333, 1.0, 0.1246], ["N", 0.6667, 0.1667, 0.1246], ["N", 0.8333, 0.5, 0.1246], ["N", 0.0, 0.8333, 0.1246], ["N", 1.0, 0.3333, 0.1246], ["Ga", 0.1667, 0.6667, 0.1664], ["Ga", 0.3333, 1.0, 0.1664], ["Ga", 0.1667, 0.1667, 0.1664], ["Ga", 0.3333, 0.5, 0.1664], ["Ga", 0.5, 0.8333, 0.1664], ["Ga", 0.5, 0.3333, 0.1664], ["Ga", 0.6667, 0.6667, 0.1664], ["Ga", 0.8333, 1.0, 0.1664], ["Ga", 0.6667, 0.1667, 0.1664], ["Ga", 0.8333, 0.5, 0.1664], ["Ga", 0.0, 0.8333, 0.1664], ["Ga", 1.0, 0.3333, 0.1664], ["N", 0.0, 0.5, 0.1801], ["N", 0.1667, 0.8333, 0.1801], ["N", 0.0, 0.0, 0.1801], ["N", 0.1667, 0.3333, 0.1801], ["N", 0.3333, 0.6667, 0.1801], ["N", 0.3333, 0.1667, 0.1801], ["N", 0.5, 0.5, 0.1801], ["N", 0.6667, 0.8333, 0.1801], ["N", 0.5, 0.0, 0.1801], ["N", 0.6667, 0.3333, 0.1801], ["N", 0.8333, 0.6667, 0.1801], ["N", 0.8333, 0.1667, 0.1801], ["Ga", 0.0, 0.5, 0.2219], ["Ga", 0.1667, 0.8333, 0.2219], ["Ga", 0.0, 0.0, 0.2219], ["Ga", 0.1667, 0.3333, 0.2219], ["Ga", 0.3333, 0.6667, 0.2219], ["Ga", 0.3333, 0.1667, 0.2219], ["Ga", 0.5, 0.5, 0.2219], ["Ga", 0.6667, 0.8333, 0.2219], ["Ga", 0.5, 0.0, 0.2219], ["Ga", 0.6667, 0.3333, 0.2219], ["Ga", 0.8333, 0.6667, 0.2219], ["Ga", 0.8333, 0.1667, 0.2219], ["N", 0.1667, 0.6667, 0.2355], ["N", 0.3333, 1.0, 0.2355], ["N", 0.1667, 0.1667, 0.2355], ["N", 0.3333, 0.5, 0.2355], ["N", 0.5, 0.8333, 0.2355], ["N", 0.5, 0.3333, 0.2355], ["N", 0.6667, 0.6667, 0.2355], ["N", 0.8333, 1.0, 0.2355], ["N", 0.6667, 0.1667, 0.2355], ["N", 0.8333, 0.5, 0.2355], ["N", 0.0, 0.8333, 0.2355], ["N", 1.0, 0.3333, 0.2355], ["H", 0.3333, 1.0, 0.2573], ["H", 0.1667, 0.1667, 0.2573], ["H", 0.3333, 0.5, 0.2573], ["H", 0.5, 0.8333, 0.2573], ["H", 0.6667, 0.6667, 0.2573], ["H", 0.6667, 0.1667, 0.2573], ["H", 0.8333, 0.5, 0.2573], ["H", 0.0, 0.8333, 0.2573], ["H", 1.0, 0.3333, 0.2573], ["O", 0.5167, 0.2449, 0.7987], ["Ga", 0.2606, 0.7799, 0.6627], ["Ga", 0.7734, 0.9827, 0.7233], ["O", 0.3247, 0.6674, 0.6431], ["Ga", 0.9587, 0.6496, 0.6595], ["Ga", 0.717, 0.9967, 0.9408], ["O", 0.5082, 0.9947, 0.6381], ["O", 0.4002, 0.4531, 0.6903], ["O", 0.0779, 0.696, 0.7994], ["Ga", 0.2071, 0.1364, 0.9408], ["Zr", 0.3937, 0.195, 0.7621], ["O", 0.807, 0.4003, 0.7935], ["O", 0.7238, 0.856, 0.9614], ["O", 0.0861, 0.2876, 0.7086], ["O", 0.5523, 0.3759, 0.9037], ["O", 0.9354, 0.3415, 0.6824], ["O", 0.6431, 0.2868, 0.6392], ["O", 0.6779, 0.8675, 0.6376], ["O", 0.374, 0.6873, 0.962], ["Ga", 0.4902, 0.1659, 0.9414], ["Ga", 0.1612, 0.9856, 0.6595], ["O", 0.26, 0.2029, 0.7331], ["Ga", 0.6546, 0.424, 0.8055], ["Ga", 0.4763, 0.1302, 0.6618], ["O", 0.1916, 0.8119, 0.9623], ["O", 0.6688, 0.6848, 0.6875], ["O", 0.839, 0.1726, 0.6385], ["O", 0.1912, 0.0188, 0.861], ["Zr", 0.8739, 0.255, 0.7822], ["O", 0.2865, 0.6075, 0.7119], ["Zr", 0.9223, 0.5409, 0.8263], ["O", 0.5254, 0.4923, 0.8001], ["O", 0.3126, 0.9966, 0.7935], ["O", 0.0405, 0.9794, 0.9582], ["Ga", 0.7106, 0.9881, 0.823], ["O", 0.5432, 0.6807, 0.761], ["Ga", 0.0739, 0.4998, 0.8936], ["O", 0.0492, 0.8037, 0.907], ["O", 0.8753, 0.0264, 0.9204], ["O", 0.9588, 0.4782, 0.9627], ["Ga", 0.3528, 0.5129, 0.6568], ["O", 0.9964, 0.9997, 0.6395], ["O", 0.0118, 0.417, 0.8181], ["Zr", 0.4598, 0.6893, 0.8011], ["Ga", 0.8109, 0.3277, 0.937], ["O", 0.1589, 0.1961, 0.9062], ["O", 0.3124, 0.5079, 0.8184], ["Ga", 0.222, 0.9387, 0.891], ["O", 0.1659, 0.6393, 0.9203], ["O", 0.4881, 0.2721, 0.6884], ["O", 0.0298, 0.2026, 0.7701], ["O", 0.3101, 0.9548, 0.6784], ["O", 0.7768, 0.7118, 0.9092], ["O", 0.1096, 0.9123, 0.7538], ["O", 0.6607, 0.3379, 0.9588], ["Zr", 0.0777, 0.4908, 0.7119], ["Ga", 0.1449, 0.4115, 0.8395], ["O", 0.3648, 0.2024, 0.964], ["Ga", 0.6397, 0.5807, 0.7635], ["O", 0.7711, 0.6448, 0.7338], ["O", 0.9403, 0.4988, 0.6361], ["O", 0.9893, 0.5641, 0.8679], ["O", 0.3195, 0.6934, 0.77], ["Ga", 0.5969, 0.0765, 0.7231], ["Ga", 0.3563, 0.3595, 0.8167], ["O", 0.8365, 0.6902, 0.6367], ["O", 0.7843, 0.6262, 0.7931], ["O", 0.4712, 0.8593, 0.8185], ["Ga", 0.214, 0.1892, 0.8688], ["Zr", 0.3556, 0.8098, 0.9364], ["O", 0.7049, 0.4306, 0.8439], ["O", 0.4737, 0.0981, 0.7427], ["O", 0.5604, 0.8987, 0.9195], ["Ga", 0.8059, 0.3576, 0.6603], ["O", 0.393, 0.3218, 0.8535], ["Ga", 0.3183, 0.2624, 0.6958], ["O", 0.9273, 0.9701, 0.7311], ["Ga", 0.8994, 0.6706, 0.8847], ["Ga", 0.5514, 0.3226, 0.867], ["O", 0.1726, 0.3542, 0.6422], ["Ga", 0.8291, 0.7768, 0.8177], ["Zr", 0.6187, 0.4907, 0.7007], ["O", 0.4983, 0.5291, 0.6368], ["O", 0.0561, 0.6562, 0.7346], ["Zr", 0.9741, 0.7841, 0.7267], ["O", 0.6873, 0.0134, 0.8602], ["O", 0.1517, 0.1288, 0.6806], ["O", 0.1013, 0.6408, 0.6805], ["O", 0.8531, 0.6847, 0.961], ["O", 0.1349, 0.2366, 0.8383], ["O", 0.0288, 0.4346, 0.7555], ["O", 0.9876, 0.823, 0.6831], ["Ga", 0.0178, 0.2143, 0.9251], ["O", 0.5112, 0.1392, 0.8572], ["O", 0.8473, 0.5145, 0.9163], ["Zr", 0.563, 0.0263, 0.8864], ["O", 0.8043, 0.1686, 0.9598], ["O", 0.7931, 0.4997, 0.6827], ["O", 0.2555, 0.2117, 0.7925], ["O", 0.6807, 0.8078, 0.8155], ["O", 0.9536, 0.3309, 0.9132], ["O", 0.627, 0.1195, 0.6845], ["Zr", 0.0184, 0.6626, 0.942], ["Ga", 0.87, 0.8597, 0.9372], ["O", 0.8905, 0.7089, 0.8466], ["O", 0.6414, 0.1844, 0.9157], ["Zr", 0.0121, 0.205, 0.6687], ["O", 0.3254, 0.1274, 0.6387], ["O", 0.5388, 0.518, 0.961], ["O", 0.5445, 0.4067, 0.7436], ["O", 0.3162, 0.072, 0.9195], ["O", 0.0006, 0.9319, 0.8068], ["O", 0.1307, 0.2597, 0.9583], ["O", 0.4788, 0.0063, 0.9609], ["O", 0.1365, 0.8139, 0.6375], ["Zr", 0.4822, 0.056, 0.8162], ["Ga", 0.06, 0.1256, 0.8039], ["O", 0.668, 0.1063, 0.7993], ["Ga", 0.1239, 0.6195, 0.7683], ["Ga", 0.1255, 0.8826, 0.7913], ["Ga", 0.4278, 0.7139, 0.736], ["O", 0.8885, 0.118, 0.8121], ["O", 0.7733, 0.1373, 0.7413], ["Zr", 0.6629, 0.5213, 0.932], ["Zr", 0.804, 0.8221, 0.6619], ["Ga", 0.0764, 0.1594, 0.7361], ["O", 0.8139, 0.0119, 0.6832], ["Ga", 0.676, 0.0243, 0.6561], ["O", 0.3532, 0.8808, 0.8913], ["O", 0.1912, 0.4609, 0.8755], ["O", 0.5732, 0.889, 0.7231]]}, "definitions": "The barrier for holes is the channel's valence edge less the insulator's, and that for electrons is the insulator's conduction edge less the channel's. By our own rule, the glass's valence edge passes over one filled level for every 20 anions, which in oxides usually puts it 0.2 to 0.7 eV under the highest, and with nitrogen can put it further. Its conduction edge passes over up to as many empty levels that are spread over fewer than ten atoms.", "run_times": ["r²SCAN and HSE06 on the channel's crystal (4 atoms): 11 s on 16 vCPUs (Intel Xeon).", "melt, quench and vibrations of the glass with PET-MAD, 6 runs (114 atoms): 2,698 to 2,878 s each on 4 vCPUs (AMD EPYC).", "r²SCAN relaxation of the glass in the DFT code, 6 runs (114 atoms): 90 to 799 s each on 16 vCPUs (AMD EPYC, Intel Xeon).", "levels of the glass in the DFT code, once with HSE06 and twice with dielectric-dependent PBE0, 6 runs (114 atoms): 331 to 737 s each on 16 vCPUs (AMD EPYC, Intel Xeon).", "melt and quench of the insulator on the channel with PET-MAD, 10 runs (299 atoms): 1,353 to 1,959 s each on 16 vCPUs (AMD EPYC).", "r²SCAN relaxation of the stack in the DFT code, 10 runs (389 atoms): 362 to 1,018 s each on 16 vCPUs (Intel Xeon)."]}